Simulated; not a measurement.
{"formula": "Ca6Ag2NS", "space_group": "P2_1/c", "property": "orbital make-up of the electronic states", "method": {"name": "r²SCAN+rVV10, with Löwdin's projections of the states", "program": "our DFT code", "known_error": "In our tests on 61 crystals, our DFT code and VASP agreed within 0.05 eV on a centre and 1 point on a share nine times in ten, but another choice of orbitals often changes a share by 10 to 60% of itself, and typically moves a centre by 0.1 eV, or by 0.3 for an early metal's d and 0.7 for a metal's p."}, "notes": ["Our DFT code projects the states on free atoms' orbitals, made orthogonal by Löwdin's method, and our own script averages over energy, so counts and shares are approximate."], "caution": "The crystal's structure or ground state is in some doubt; see the notes after the results.", "structure": {"cell": {"a": 7.054, "b": 7.234, "c": 12.263, "beta": 124.85}, "sites": [["Ca", "4e", 0.1582, 0.0145, 0.2332], ["Ca", "4e", 0.2261, 0.7227, 0.0387], ["Ca", "4e", 0.317, 0.1903, 0.0389], ["Ag", "4e", 0.2653, 0.0489, 0.7494], ["N", "2a", 0, 0, 0], ["S", "2d", 0.5, 0, 0.5]], "relaxed_in": "r²SCAN+rVV10", "starting_structure": "a calculated one from the Alexandria database"}, "values": {"filled_shells": null, "shares_at_the_fermi_level_percent": null}, "ground_state": {"method": "r²SCAN+rVV10", "program": "our DFT code", "energy_above_hull_meV_per_atom": 92, "magnetic_order": "ferromagnetic", "kind_of_order_is_decided_in_this_method": false}, "notes_on_the_results": {"notes": ["A run for this analysis departs from the ground state's: a moment differs by 0.90 μB. So one of the two isn't converged, or they are in different states. For that reason its figures, which follow, don't count as the crystal's values. Filled states per atom, of the shells that this analysis covers, with their centre, and in brackets their mean energies around the 10% and the 90% mark: Ag 4d, 9.9 electrons at −4.79 eV (−4.90 to −4.62); N 2p, 4.9 electrons at −2.50 eV (−3.08 to −1.98); S 3p, 5.4 electrons at −4.17 eV (−4.76 to −2.77). Energies are from the Fermi level, and states are counted down to −12 eV. A shell may have gaps between its marks, and a little weight in a distant band can pull either one far out.", "A run for this analysis departs from the ground state's: a moment differs by 0.90 μB. So one of the two isn't converged, or they are in different states. For that reason its figures, which follow, don't count as the crystal's values. States at the Fermi level, per eV and per atom of each element: Ca 3d 0.407, Ag 4d 0.016, N 2p 0.133 and S 3p 0.076. So the states there are 51% Ca 3d, 1% Ag 4d, 3% N 2p, 2% S 3p and 44% in other orbitals. The d shell of Ca is wide enough to take in part of its neighbours' states, so its share can be too high. All the states, of both spins, per eV and atom: 0.479 at the Fermi level. Below it they average 0.727 over 0.3 eV and 0.334 over 1.5 eV, and above it 0.466 and 0.466. Within 1.5 eV of the Fermi level, and averaged over about 0.1 eV, that density is highest (0.74) at −0.15 eV, and stays above half of that from −0.58 to +0.18 eV. It is lowest (0.010) at the lower end of that range.", "The remaining notes are on the crystal's structure and ground state.", "The magnetic order is undecided, since a rougher run with opposed spins, which are slight within the atomic spheres, ended near or below parallel spins and wasn't followed up. DFT often gives a metal weak moments that the real one lacks, so this one's may not be real."]}, "run_times": {"this_property": ["Our DFT code, r²SCAN+rVV10 single point with density of states, 2 runs (20 atoms, 100 k-points, 630-point k-mesh for the density of states, spin-polarised): 8.1 to 9.4 min each on 16 vCPUs (Intel Xeon).", "Our DFT code, r²SCAN+rVV10 single point with density of states, 2 runs (20 atoms, 384 k-points, 630-point k-mesh for the density of states, spin-polarised): 53 to 55 min each on 32 vCPUs (Intel Xeon).", "Together these used 62 vCPU-hours.", "Of these, the runs added for the analysis of the shells (methods run: r²SCAN+rVV10) used 31 vCPU-hours.", "Of these, the runs added for the analysis of the Fermi level (methods run: r²SCAN+rVV10) used 31 vCPU-hours.", "A calculation may also rest on runs that weren't added for it."]}}